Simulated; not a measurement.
{"property": "capture of carriers at a defect's level", "host": "wurtzite ZnO", "formula": "ZnO", "space_group": "P6_3mc", "defect": "Re on a site of Zn", "symbol": "Re_Zn", "level": "(+4/+3)", "series": ["Capture at the levels of Re_Zn in wurtzite ZnO", "Capture at the (+4/+3) level of Re_Zn in wurtzite ZnO, alone and with a neighbouring defect", "Capture at the (+4/+3) level of defects on a site of Zn in wurtzite ZnO", "Capture at the (+4/+3) level of Re on a cation's site, in several hosts"], "method": "Every value is calculated by DFT, and not measured, in our plane-wave PAW DFT code. Each is under its method's name: the screened hybrid HSE06; DD-r²SCAN, which is r²SCAN with a share of 1/ε∞ = 0.229 of unscreened exact exchange; the middle-range hybrid HISS; or plain r²SCAN, whose gap is too narrow. The cell has 140 sites, on r²SCAN's lattice, with one mean-value k-point and smooth cutoffs centred on 510 eV (HSE06 and HISS) and 540 eV (DD-r²SCAN and r²SCAN). Each charge's start came from a search of many sites, shapes and spins in r²SCAN and HSE06. HSE06 relaxed those starts. To find two states that a downhill path joins, one charge's structure is then given the other charge and relaxed. Each method relaxed both states at those spins, and followed each along the line through the minima, with closed shells kept unpolarised. Lower electronic states were searched for at both minima's structures, and not at the other points. The points take a looser SCF tolerance than the default, which moved a test's energy by under 0.2 meV. Where the carrier leaves its orbital on the defect, the difference of the two curves is extended as a straight line. Levels have Kumagai and Oba's correction (Phys. Rev. B 89, 195205), and count from that method's own band edges. The ions beyond the cell are added, as a second vibration that a point charge displaces, to the relaxation energies, Huang–Rhys factors, light, barriers and cross-sections. Cross-sections follow Alkauskas, Yan and Van de Walle (Phys. Rev. B 90, 075202), on each method's anharmonic curves. All take HSE06's electron–phonon coupling with the bands within 26 meV of the edge, uncorrected for the cell's charge, and a point charge's Sommerfeld factor at HSE06's harmonic mean mass. That analysis is by our own code. There is no spin–orbit coupling, dispersion term, vibrational entropy or narrowing of the gap by vibrations.", "lab_check": {"result": "This kind missed most of the marks that were set before it was compared with measurements. Only its levels passed. The figures are HSE06's, mostly for Si, Ge and GaN, and no gate oxide or silicon nitride was checked.", "levels": "Passed in HSE06 and DD-r²SCAN, and missed in the other two. 55 of 57 were found, and missed by 0.13 eV on average (10% of the gap), and by up to 0.67. DD-r²SCAN's missed by 0.13, HISS's by 0.18 and r²SCAN's by 0.28. Differences within a host missed by 0.14 eV, which is 90% of their mean size, though those over 0.2 eV had the right sign in 93% of pairs. The only three in oxides (Ga₂O₃ and ZnO) were all about 0.4 eV too shallow (34 to 71% of their depth). HSE06's gaps of GaN and AlN are 8% too narrow, and the other hybrids' 5 to 16% too wide. Oxides' gaps may be further off.", "relaxation_energies": "Missed. 20 were too large by 0.17 eV on average (53% of the measured mean), as an offset and not a factor, and the other hybrids' were larger still. In GaN about 0.07 eV of that comes from how the measured ones are defined. Changes within a host were good to 28%, and those over 0.1 eV had the right sign in 96% of pairs. Ten phonon energies were 37% too low, largely as they leave out the ions beyond the cell.", "light": "Missed. All 16 energies were too low, by 0.45 eV on average (17%; DD-r²SCAN's missed by 12% and HISS's by 11%) and by up to 1.3 in ZnO, though changes over 0.2 eV within a host all had the right sign. Ten widths in GaN were within 11% on average, but their order was unreliable.", "cross_sections": "Missed badly. 30 of 44 got a value. The 16 that release under three times their relaxation energy were off by a median factor of 10, and by up to 10⁵. The other 14 were off by a median factor of about 6,000, and by up to 10¹⁰ or more, nearly all too low, as were all 7 at attractive centres.", "barriers": "Missed. The cross-sections' own had a value for only 11, which missed by 0.02 eV on average, or as much as their size. Of the 16 classical barriers on the curves, 8 were under 0.1 eV, and the rest were 0.12 to 2.3 eV. So a high barrier or a small cross-section here doesn't show that the real capture is slow."}, "known_error": "A random sample, of 69 levels of 25 defects, was repeated in HSE06 in a cell about twice as large, at one k-point. In gaps over 2 eV the levels moved by 0.3% of the gap on average, the relaxation energies by 1.5% of their mean and the barriers by 5% of theirs. In narrower gaps those were 1.3%, 7% and 27%, the last mostly in a few cases. Cross-sections typically moved under twofold, but at worst by over 10⁵ (in Ge). By the later, fuller set of those repeats, about one in nine distances between the minima, and one in seven Huang–Rhys factors, moved by 10% or more. Searching 26 crossings in all coordinates changed their barriers by about 20% of their mean, and lowered 5 by over 0.1 eV. In a small cell, VASP's HSE06 repeated 172 sums of the two relaxation energies to 0.3% of their mean in the wider gaps, and to 0.5% in the narrower. In one more it ended in another electronic state, and was 55% higher. A barrier that rests on an extended curve is rough. Searching 47 defects again, with three times the random moves, found a state that was over 0.1 eV lower at 5 of their 154 stable charges (3%), all in oxides.", "definitions": "Q is the mass-weighted distance along the straight line from the higher charge's minimum (x = 0) to the lower's (x = 1). A charge's relaxation energy is its energy at the other's structure above its own minimum. Its phonon energy is from the cell's curvature along Q about that minimum, and its Huang–Rhys factor counts the phonons in its relaxation. A barrier on the curves is the least classical energy at which the two states meet, with the carrier at its band's edge. Tunnelling or a crossing off the line can make a real activation energy far lower, and a repulsive centre's field adds to it. Marcus's is (released − λ)²/4λ, for the mean relaxation energy λ, where the two are within twofold. A capture is inverted if it releases more than the final charge's relaxation energy. Light's energies are vertical ones, between the level and that band's edge. They're given where they lie in the gap and both charges keep the carrier on the defect, and don't show that it glows. A width is at half height, for a Gaussian. It takes one vibration along the line for all those in the cell, and so is narrower than they would give wherever soft and stiff ones both take part. A cross-section is for direct capture by many phonons alone, into one final structure, and is the coefficient over √(3kT/m), with the density-of-states mass. It leaves out capture through excited or hydrogen-like states, other vibrations, Auger capture and light, so a real one can be far larger. The carrier is taken to be in its band, though many oxides trap holes by themselves. A host's atom between the sites, with an empty site beside it, has sometimes just swung aside by about 1 Å, with its bonds whole. A small v is a vacancy.", "notes_with_values_in_HSE06_unless_they_name_another_method": ["Some of these results are doubtful; see the notes after them."], "band_gap_eV": {"HSE06": 2.54, "DD-r²SCAN": 3.35, "HISS": 3.46, "r²SCAN": 1.26}, "level_above_valence_band_eV": {"HSE06": 0.09, "DD-r²SCAN": 0.34, "HISS": 0.3, "r²SCAN": -0.58}, "distance_between_the_minima_u½Å": {"HSE06": 3.04, "DD-r²SCAN": 3.07, "HISS": 3.11, "r²SCAN": 2.92}, "longest_move_of_an_atom_Å": {"HSE06": 0.19, "DD-r²SCAN": 0.19, "HISS": 0.22, "r²SCAN": 0.22}, "part_of_each_relaxation_energy_from_ions_beyond_the_cell_eV": 0.21, "states": [{"charge": 4, "net_spin_μB": 1, "structure_in_HSE06": "One Re lies on a 4-fold site of Zn, with 5 O at 1.76 to 2.11 Å. Of the host's other atoms, these have drawn apart: Zn–O from 1.98 to 3.37 Å.", "relaxation_is_a_rough_one_from_an_extended_curve_in": "r²SCAN", "relaxation_energy_eV": {"HSE06": 0.94, "DD-r²SCAN": 0.99, "HISS": 1.07, "r²SCAN": 0.73}, "phonon_energy_meV": {"HSE06": 26, "DD-r²SCAN": 27, "HISS": 28, "r²SCAN": 24}, "Huang_Rhys_factor": {"HSE06": 31.0, "DD-r²SCAN": 32.0, "HISS": 34.0, "r²SCAN": 25.0}}, {"charge": 3, "net_spin_μB": 2, "structure_in_HSE06": "One Re lies 0.32 Å from a 4-fold site of Zn, with 5 O at 1.84 to 2.09 Å. Of the host's other atoms, these have drawn apart: Zn–O from 1.98 to 3.29 Å.", "relaxation_energy_eV": {"HSE06": 1.04, "DD-r²SCAN": 1.08, "HISS": 1.16, "r²SCAN": 0.87}, "phonon_energy_meV": {"HSE06": 28, "DD-r²SCAN": 28, "HISS": 29, "r²SCAN": 26}, "Huang_Rhys_factor": {"HSE06": 33.0, "DD-r²SCAN": 34.0, "HISS": 35.0, "r²SCAN": 28.0}}], "electron_capture": {"reaction": "Re_Zn(+4) + e⁻ → Re_Zn(+3)", "centre": "attractive", "energy_released_eV": {"HSE06": 2.45, "DD-r²SCAN": 3.01, "HISS": 3.16, "r²SCAN": 1.84}, "barrier_rests_on_an_extended_curve_in": "HSE06, DD-r²SCAN, HISS and r²SCAN", "Marcus's_barrier_eV": {"HSE06": 0.54, "DD-r²SCAN": 0.95, "HISS": 0.94, "r²SCAN": 0.34}, "emitted_light_eV": {"HSE06": 1.42, "DD-r²SCAN": 1.93, "HISS": 2.0, "r²SCAN": 0.97}, "its_width_at_0_K_eV": {"HSE06": 0.46, "DD-r²SCAN": 0.47, "HISS": 0.48, "r²SCAN": 0.42}, "doubts_on_the_cross_section": "An attractive centre often captures much faster through its hydrogen-like states.", "direct_multiphonon_cross_section_at_300_K_cm²": {"HSE06": 9.9e-21, "DD-r²SCAN": 2.2e-24, "HISS": "under 1e-24", "r²SCAN": 2.1e-18}, "in_HSE06": {"coupling_eV_per_u½Å": 0.0073, "coupling_taken_at": "Re_Zn(+4)", "Sommerfeld_factor_at_300_K": 36.0, "coefficient_at_300_K_cm³_per_s": 2.3e-13, "cross_section_cm²": {"150 K": 4.3e-22, "450 K": 1.2e-19}, "its_activation_energy_near_300_K_eV": 0.15}}, "hole_capture": {"reaction": "Re_Zn(+3) + h⁺ → Re_Zn(+4)", "centre": "repulsive", "energy_released_eV": {"HSE06": 0.09, "DD-r²SCAN": 0.34, "HISS": 0.3, "r²SCAN": -0.58}, "Marcus's_barrier_eV": {"HSE06": 0.2, "DD-r²SCAN": 0.12, "HISS": 0.15, "r²SCAN": 0.59}, "absorbed_light_that_frees_the_carrier_eV": {"HSE06": 1.13, "DD-r²SCAN": 1.42, "HISS": 1.46, "r²SCAN": 0.29}, "doubts_on_the_cross_section": "In r²SCAN the curves cross close to the minimum at which the coupling was taken, where a coupling that is linear in the move vanishes, so the cross-section may be off tenfold or more, mostly by being too small. A point charge overstates the repulsion of so heavy or weakly screened a carrier.", "direct_multiphonon_cross_section_at_300_K_cm²": {"HSE06": "under 1e-24", "DD-r²SCAN": "under 1e-24", "HISS": "under 1e-24", "r²SCAN": "under 1e-24"}, "in_HSE06": {"coupling_eV_per_u½Å": 0.0007, "coupling_taken_at": "Re_Zn(+4)", "Sommerfeld_factor_at_300_K": 6.5e-08}}, "agreement_between_methods": {"the_level_lies": {"in the gap's lower half": "HSE06, DD-r²SCAN and HISS", "outside the gap": "r²SCAN"}, "the_lower_barrier_on_the_curves_is": {"the hole's": "HSE06, DD-r²SCAN and HISS", "the electron's": "r²SCAN"}, "the_electron's_capture_is": {"inverted": "HSE06, DD-r²SCAN, HISS and r²SCAN"}, "the_hole's_capture_is": {"not inverted": "HSE06, DD-r²SCAN, HISS and r²SCAN"}, "range_of_λ_among_the_hybrids_as_percent_of_its_mean": 12}, "atoms_in_HSE06": {"orbital_that_takes_the_carrier": "By Löwdin's projections at x = 0.5 and one k-point, which can make like atoms differ, it has 57% on Re1 (mostly d), 11% on O1 (mostly p), 9% on O4 (mostly p) and 8% on O2 (mostly p), and 1% on the half of the atoms that is furthest from the defect.", "bonds_and_near_distances_that_change_most_Å_from_+4_to_+3": ["Zn2–O1 2.486 → 2.226", "Zn1–O2 2.415 → 2.227", "Zn4–O4 2.243 → 2.086", "Zn5–O4 2.208 → 2.086", "O4–Re1 1.879 → 1.998", "Zn3–O1 2.241 → 2.127"], "columns": "atom | place at x = 0, in Å from the defect's middle | move to x = 1, in Å | moments at x = 0 and 1, in μB | Bader charges likewise", "nearest_atoms": ["Re1 | 0.00 0.00 0.00 | 0.05 0.01 -0.05 | 0.70 1.48 | 2.82 2.53", "O1 | -1.48 0.95 -0.15 | -0.06 -0.01 -0.08 | 0.01 0.08 | -1.07 -1.17", "O2 | 0.09 -1.77 -0.18 | -0.04 -0.05 -0.05 | 0.03 0.08 | -1.09 -1.17", "O3 | 1.58 0.90 -0.23 | 0.06 0.04 0.01 | 0.08 0.08 | -1.13 -1.17", "O4 | 0.07 0.01 1.88 | -0.02 0.00 0.07 | 0.09 0.11 | -1.16 -1.24", "O5 | 0.02 0.01 -2.11 | 0.03 0.01 -0.04 | 0.01 0.03 | -1.28 -1.27", "Zn1 | 0.05 -1.92 -2.59 | 0.00 -0.03 0.13 | 0.01 0.01 | 1.31 1.31", "Zn2 | -1.62 0.98 -2.63 | -0.03 0.02 0.18 | 0.00 0.01 | 1.31 1.31", "Zn3 | -3.41 -0.08 0.35 | 0.07 0.03 -0.01 | 0.00 0.00 | 1.32 1.32", "Zn4 | -1.66 1.01 2.90 | 0.08 -0.05 -0.05 | 0.00 0.01 | 1.32 1.32", "Zn5 | 0.06 -1.95 2.90 | 0.00 0.08 -0.04 | 0.01 0.01 | 1.32 1.32"]}, "curves_in_HSE06": {"columns": "x | Q in u½Å | the cell's energy in eV above its own minimum, of Re_Zn(+4) | of Re_Zn(+3). Brackets mark a point that the curve leaves out, as one charge's electrons are changing their state there or before it, and a dash one that wasn't obtained.", "points": ["-1.74 | -5.28 | 2.613 | –", "-1.30 | -3.94 | 1.412 | –", "-0.87 | -2.63 | 0.611 | (2.463)", "-0.43 | -1.31 | 0.147 | 1.683", "0.00 | 0.00 | 0.000 | 0.827", "0.25 | 0.76 | 0.048 | 0.467", "0.50 | 1.52 | 0.189 | 0.209", "0.75 | 2.28 | 0.418 | 0.053", "1.00 | 3.04 | (0.732) | 0.000", "1.41 | 4.28 | (1.307) | 0.145", "1.83 | 5.55 | – | 0.614", "2.23 | 6.79 | – | 1.423", "2.63 | 8.00 | – | 2.636"]}, "host_crystal": {"primitive_cell_Å": ["3.2354 0.0000 0.0000", "-1.6177 2.8020 0.0000", "0.0000 0.0000 5.2115"], "supercell_matrix": [[2, 4, -1], [1, -3, -1], [-4, -3, -1]], "nearest_image_Å": 12.4, "means_over_directions_in_r²SCAN": {"optical_permittivity": 4.36, "static_permittivity": 9.08, "mean_longitudinal_optical_phonon_meV": 70}, "masses_of_one_band_and_valley_in_HSE06": {"electron": {"density_of_states": 0.25, "harmonic_mean": 0.25}, "hole": {"density_of_states": 1.7, "harmonic_mean": 0.7}}}, "notes_on_the_results": {"notes_with_values_in_HSE06_unless_they_name_another_method": ["In HSE06, DD-r²SCAN, HISS and r²SCAN the charge correction of Re_Zn(+4) is large or fits poorly, so the level is less sure.", "In HSE06 and DD-r²SCAN the carrier changes its orbital on the defect between the minima. The curves keep to one orbital, so barriers beyond that change are less sure.", "In r²SCAN the level lies outside the gap, so one of the two charges would give up its carrier to a band."]}, "run_times": ["HSE06 relaxation and search for lower electronic states in our DFT code, 3 runs (140 atoms): 22 to 29 s each on one H100.", "HSE06 in our DFT code: both charges' relaxations, the points of both curves, and the searches for lower electronic states (140 atoms): 244 s on one H100.", "HSE06 relaxation of the perfect supercell, and band edges in the primitive cell, in our DFT code (140 atoms): 13 s on one H200.", "HSE06 electron–phonon couplings with the band edges in our DFT code (140 atoms): 144 s on one H100.", "DD-r²SCAN in our DFT code: both charges' relaxations, the points of both curves, and the searches for lower electronic states (140 atoms): 344 s on one H100.", "DD-r²SCAN relaxation of the perfect supercell, and band edges in the primitive cell, in our DFT code (140 atoms): 17 s on one H200.", "HISS in our DFT code: both charges' relaxations, the points of both curves, and the searches for lower electronic states (140 atoms): 341 s on one H100.", "HISS relaxation of the perfect supercell, and band edges in the primitive cell, in our DFT code (140 atoms): 26 s on one H200.", "r²SCAN in our DFT code: both charges' relaxations, the points of both curves, and the searches for lower electronic states (140 atoms): 1,062 s on 32 vCPUs (AMD EPYC 9755).", "r²SCAN relaxation of the perfect supercell, and band edges in the primitive cell, in our DFT code (140 atoms): 12 s on 32 vCPUs (AMD EPYC)."]}